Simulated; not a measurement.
{"material": "amorphous SiO₂/largely crystalline HfO₂ with an oxide layer of 75% Nd and 25% Sr", "family": "dipole layers between amorphous silica and largely crystalline hafnia", "design": {"dopant": "Nd", "codopant": "Sr", "share": 25}, "added_cations_1e14_per_cm2": {"Nd": 5.44, "Sr": 1.81}, "method": "Learned potentials made this structure. NEP89 quenched the two films, and PET-MAD relaxed them, and then, with every mass set to 25 u, melted the middle of the stack at 5000 K, held it at 3200 K for 4.5 ps, cooled it to 1400 K in 9 ps and then to 100 K, and relaxed it. r²SCAN in our DFT code at 500 eV (PAW, Γ point, dipole correction) then relaxed it for up to 12 steps, towards 0.12 eV/Å. Atoms tagged 0 stayed where the potentials put them, and those tagged 2 moved as one body. The undoped stacks' and crystalline oxides' values were calculated beforehand in our DFT code, with the same PAW files. A threshold shift is the vacuum step of a blank, which is the same stack with a layer of HfO₂, less this stack's. The learned potential is poor for open 4f shells, so it melted La in place of Nd, and only the DFT relaxation tells the two apart. There Nd is trivalent, with its 4f electrons held in the core, so their levels are left out of the gap.", "check_against_measurements": "This method missed its check: for six elements, differences between mean shifts were 0.32 V off, where 0.25 was allowed and predicting no change gives 0.44. That supports a large change's direction, and not its size. The other quantities are unchecked. No measured shift was compared for Nd. Measured with Sr alone, in other stacks: the most negative of five caps of unknown dose (Kirsch et al., Applied Physics Letters, 2008), whose shifts were 0.25 to 0.6 V in size (Sivasubramani et al., VLSI Symposium 2007).", "limits": "There is no silicon channel, gate metal or fixed charge, and the layer was put at the interface by hand. The potentials have no explicit long-range electrostatics. PET-MAD's energies favour large dipoles more than r²SCAN's do, so it probably exaggerates differences between layers. The slab's free faces can set its gap. The melt's height is fixed by an assumed volume for each oxide, which the added thickness mostly repeats.", "note": "This is one small glass. Its step scatters from glass to glass by 0.6 to 1.2 V, depending on the layer, so only the mean of many is a prediction. A state's shares are as our DFT code divides it among the atoms, and another division would give other shares.", "caution": "Some of these results are doubtful; see the notes after them.", "zero_of_the_shifts": "The blank only adds HfO₂ to HfO₂, which should shift nothing, yet its vacuum step lies 0.26 ± 0.05 V from that of the stack with no layer, for an unknown cause. So the zero of these shifts is unsure by about that much, and those from the blank were mostly more negative than the measured ones.", "threshold_shift_of_all_cells_V": {"mean": -0.916, "standard_error": 0.079, "cells": 127, "mean_from_the_stack_with_no_layer": -0.652}, "r2SCAN": {"vacuum_step_hafnia_less_silica_eV": -0.602, "slab_gap_eV": 4.345, "highest_filled_state_shares": {"O": 0.93, "Si": 0.0, "Hf": 0.03, "Nd": 0.03, "Sr": 0.0}, "lowest_empty_state_shares": {"O": 0.41, "Si": 0.0, "Hf": 0.58, "Nd": 0.01, "Sr": 0.0}, "threshold_shift_V": -0.349, "largest_force_left_eV_per_angstrom": 0.1, "dopants": {"Nd": {"effective_coordination_number": 5.81, "oxygen_bond_angstrom": 2.408, "share_of_its_oxygens_on_Si": 0.17, "share_of_its_oxygens_on_Hf": 0.9}, "Sr": {"effective_coordination_number": 6.19, "oxygen_bond_angstrom": 2.529, "share_of_its_oxygens_on_Si": 0.46, "share_of_its_oxygens_on_Hf": 0.69}}, "Si_O_Si_bridges": 45, "oxygens_on_one_Si": 6, "O_O_bonds": 0}, "structure_from_the_learned_potentials": {"cell_angstrom": [10.5, 10.5, 29.0], "elements": "O O O O Si O O Si O O O Si O O Si O O Si O O O O O O O O O O Si O Si O Si O O Si O Si O O O O Si O Si O O Si O O Si Si Si O O Si O O O O O Si Si O Si Si O Si Si Si O O O O O O O O O O Hf Hf Hf Hf Hf O Hf O O Hf Hf O O O O O O O O Hf O O O Hf Hf O Hf O O Hf Hf O Hf O O Hf O O O O O O Hf O O Hf Hf Hf O O Hf Hf Hf O Hf O O O O O O O O O Nd O O Sr Nd Nd Nd Nd O Nd O O O O Sr O O O O", "tags": "0100001010110000100011001011011001110111011010101010100011111110001101102121212122212111221212222211221212211112222121111221121121112222111112211111111111111111111", "positions_angstrom": [[1.927, 1.31, 7.51], [6.842, 6.796, 11.772], [3.949, 4.829, 5.738], [0.362, 1.265, 5.389], [1.901, 1.433, 5.877], [4.692, 8.739, 5.254], [6.91, 4.385, 12.888], [2.369, 4.428, 5.868], [0.516, 2.413, 9.764], [0.579, 6.617, 7.312], [0.505, 6.425, 11.431], [1.91, 5.624, 11.95], [9.398, 4.539, 7.089], [5.057, 4.369, 7.939], [8.849, 8.543, 5.934], [2.846, 0.21, 5.362], [6.009, 0.659, 16.139], [0.757, 1.27, 8.626], [10.086, 7.746, 5.213], [2.122, 8.178, 5.733], [8.501, 8.586, 12.666], [8.874, 4.955, 11.503], [7.41, 8.107, 5.301], [7.438, 3.297, 8.315], [5.34, 2.601, 9.916], [5.612, 6.641, 6.548], [4.605, 7.797, 9.265], [1.984, 8.087, 9.803], [5.364, 5.053, 6.508], [0.809, 1.592, 12.314], [4.378, 2.378, 11.209], [6.166, 9.104, 7.372], [8.04, 3.655, 6.838], [4.39, 3.537, 12.291], [0.228, 4.894, 9.404], [8.79, 8.139, 9.114], [9.86, 1.13, 7.821], [0.957, 0.132, 13.07], [4.743, 0.957, 11.946], [2.884, 2.142, 10.653], [2.357, 2.89, 5.315], [0.996, 9.458, 11.904], [7.218, 5.239, 11.576], [6.804, 4.389, 6.027], [1.409, 2.553, 11.12], [1.598, 4.3, 7.324], [6.212, 9.409, 12.075], [5.981, 8.136, 6.065], [7.52, 8.646, 9.99], [1.528, 5.65, 5.114], [4.952, 10.013, 11.267], [9.491, 1.085, 6.234], [6.073, 3.768, 9.08], [8.904, 10.156, 5.782], [3.611, 9.394, 7.56], [0.962, 7.053, 5.795], [1.466, 4.071, 11.696], [10.004, 8.918, 9.784], [8.926, 6.595, 9.564], [1.341, 0.08, 9.538], [6.525, 4.855, 10.18], [7.346, 8.332, 11.615], [3.436, 7.687, 10.394], [8.875, 8.168, 7.508], [4.966, 9.235, 8.451], [0.256, 5.11, 7.827], [3.175, 6.222, 11.077], [9.89, 5.708, 10.488], [3.306, 9.262, 5.961], [0.976, 9.238, 10.29], [5.179, 10.282, 9.659], [8.444, 2.309, 6.014], [2.643, 6.67, 23.824], [2.657, 0.225, 20.231], [2.639, 1.421, 23.827], [8.708, 6.111, 15.13], [6.141, 9.111, 23.883], [2.146, 0.024, 14.139], [4.388, 1.461, 21.873], [4.78, 6.022, 14.643], [9.641, 5.299, 22.353], [4.391, 2.714, 23.457], [0.892, 7.963, 23.455], [0.43, 3.148, 17.316], [7.89, 7.964, 23.454], [9.476, 9.422, 16.486], [0.928, 6.286, 19.698], [9.624, 0.194, 20.211], [7.89, 1.463, 21.872], [0.891, 2.713, 23.456], [0.911, 1.226, 19.739], [2.642, 9.111, 23.886], [2.354, 7.677, 19.299], [0.892, 4.185, 22.067], [0.887, 1.462, 21.871], [2.641, 3.862, 23.884], [9.64, 6.668, 23.825], [7.888, 6.713, 21.87], [6.552, 3.879, 15.465], [2.923, 9.474, 18.535], [6.139, 6.67, 23.825], [9.641, 3.859, 23.878], [0.826, 10.204, 18.31], [2.643, 0.049, 22.358], [0.838, 10.073, 15.944], [6.141, 1.421, 23.827], [6.141, 5.3, 22.354], [8.945, 3.14, 16.878], [0.756, 7.412, 15.898], [7.998, 6.672, 19.667], [6.121, 9.945, 18.116], [7.89, 9.436, 22.067], [6.141, 0.05, 22.357], [9.642, 9.108, 23.878], [6.142, 3.861, 23.882], [7.116, 2.268, 16.555], [4.389, 6.711, 21.868], [4.318, 5.926, 17.681], [8.13, 5.93, 17.84], [4.756, 8.486, 18.896], [6.154, 5.818, 20.095], [4.391, 4.184, 22.067], [4.39, 7.962, 23.455], [0.358, 4.536, 15.72], [8.112, 1.687, 14.759], [7.891, 2.714, 23.455], [9.303, 9.519, 18.496], [9.936, 6.206, 16.722], [4.391, 9.434, 22.068], [2.712, 5.333, 20.238], [5.099, 4.208, 14.061], [4.254, 6.592, 19.517], [9.642, 0.049, 22.355], [0.895, 9.436, 22.068], [2.641, 5.299, 22.354], [7.89, 4.186, 22.066], [7.599, 8.583, 19.165], [0.829, 5.188, 18.025], [7.932, 0.558, 17.962], [9.585, 5.497, 20.299], [10.137, 2.662, 19.161], [9.641, 1.417, 23.828], [0.89, 6.71, 21.87], [6.189, 2.823, 18.291], [2.656, 5.706, 15.774], [4.297, 0.431, 18.066], [0.898, 1.532, 16.204], [3.622, 1.186, 15.704], [7.775, 9.947, 14.792], [4.318, 2.177, 19.561], [8.916, 3.798, 14.362], [6.354, 6.385, 16.381], [10.022, 7.561, 18.748], [7.947, 2.245, 19.711], [3.618, 3.575, 15.201], [10.247, 10.159, 14.071], [6.138, 0.488, 20.093], [1.979, 5.995, 13.484], [10.407, 7.538, 13.605], [3.787, 8.893, 11.457], [2.633, 9.442, 16.583], [6.603, 8.649, 16.554], [2.096, 2.401, 18.559]]}, "structure_after_r2SCAN": {"cell_angstrom": [10.5, 10.5, 29.0], "elements": "O O O O Si O O Si O O O Si O O Si O O Si O O O O O O O O O O Si O Si O Si O O Si O Si O O O O Si O Si O O Si O O Si Si Si O O Si O O O O O Si Si O Si Si O Si Si Si O O O O O O O O O O Hf Hf Hf Hf Hf O Hf O O Hf Hf O O O O O O O O Hf O O O Hf Hf O Hf O O Hf Hf O Hf O O Hf O O O O O O Hf O O Hf Hf Hf O O Hf Hf Hf O Hf O O O O O O O O O Nd O O Sr Nd Nd Nd Nd O Nd O O O O Sr O O O O", "tags": "0100001010110000100011001011011001110111011010101010100011111110001101102121212122212111221212222211221212211112222121111221121121112222111112211111111111111111111", "positions_angstrom": [[1.927, 1.31, 7.51], [6.923, 6.945, 11.736], [3.949, 4.829, 5.738], [0.362, 1.265, 5.389], [1.901, 1.433, 5.877], [4.692, 8.739, 5.254], [6.904, 4.52, 12.804], [2.369, 4.428, 5.868], [0.516, 2.466, 9.703], [0.579, 6.617, 7.312], [0.551, 6.523, 11.374], [1.939, 5.697, 11.91], [9.398, 4.539, 7.089], [5.057, 4.369, 7.939], [8.849, 8.543, 5.934], [2.846, 0.21, 5.362], [6.172, 0.908, 15.943], [0.757, 1.27, 8.626], [10.086, 7.746, 5.213], [2.122, 8.178, 5.733], [8.51, 8.817, 12.653], [8.907, 5.056, 11.514], [7.41, 8.107, 5.301], [7.438, 3.297, 8.315], [5.454, 2.674, 9.999], [5.612, 6.641, 6.548], [4.658, 7.791, 9.242], [2.044, 8.118, 9.729], [5.364, 5.053, 6.508], [0.943, 1.648, 12.188], [4.378, 2.468, 11.2], [6.166, 9.104, 7.372], [8.04, 3.655, 6.838], [4.382, 3.558, 12.348], [0.212, 4.931, 9.401], [8.817, 8.212, 9.112], [9.86, 1.13, 7.821], [1.078, 0.215, 12.96], [4.573, 0.991, 11.888], [2.934, 2.399, 10.478], [2.357, 2.89, 5.315], [1.071, 9.482, 11.85], [7.248, 5.381, 11.518], [6.804, 4.389, 6.027], [1.452, 2.669, 11.023], [1.598, 4.3, 7.324], [6.202, 9.542, 12.031], [5.981, 8.136, 6.065], [7.574, 8.79, 9.975], [1.528, 5.65, 5.114], [4.899, 10.059, 11.24], [9.491, 1.085, 6.234], [6.105, 3.828, 9.09], [8.904, 10.156, 5.782], [3.611, 9.394, 7.56], [0.962, 7.053, 5.795], [1.424, 4.159, 11.681], [10.077, 8.971, 9.707], [8.933, 6.676, 9.585], [1.409, 0.142, 9.56], [6.574, 4.995, 10.106], [7.373, 8.501, 11.602], [3.474, 7.681, 10.352], [8.875, 8.168, 7.508], [4.966, 9.235, 8.451], [0.256, 5.11, 7.827], [3.202, 6.204, 10.981], [9.917, 5.79, 10.48], [3.306, 9.262, 5.961], [1.044, 9.262, 10.242], [5.137, 10.312, 9.631], [8.444, 2.309, 6.014], [2.832, 6.953, 23.588], [2.85, 0.496, 20.004], [2.828, 1.704, 23.591], [8.79, 6.391, 14.972], [6.33, 9.393, 23.646], [2.289, 0.1, 13.996], [4.577, 1.743, 21.636], [4.856, 6.251, 14.482], [9.83, 5.582, 22.116], [4.58, 2.996, 23.22], [1.081, 8.245, 23.218], [0.622, 3.371, 17.047], [8.079, 8.246, 23.218], [9.611, 9.623, 16.32], [1.122, 6.51, 19.469], [9.794, 0.465, 19.984], [8.079, 1.746, 21.636], [1.08, 2.995, 23.219], [1.1, 1.49, 19.497], [2.83, 9.394, 23.65], [2.531, 7.918, 19.102], [1.082, 4.467, 21.83], [1.076, 1.744, 21.634], [2.83, 4.145, 23.648], [9.829, 6.95, 23.588], [8.077, 6.995, 21.634], [6.667, 4.172, 15.377], [3.108, 9.703, 18.356], [6.328, 6.952, 23.588], [9.83, 4.141, 23.642], [1.011, 10.41, 18.11], [2.832, 0.332, 22.121], [1.014, 10.208, 15.804], [6.33, 1.703, 23.591], [6.33, 5.582, 22.117], [9.112, 3.399, 16.624], [0.877, 7.669, 15.735], [8.173, 6.91, 19.446], [6.288, 10.174, 17.911], [8.079, 9.719, 21.83], [6.33, 0.332, 22.121], [9.83, 9.39, 23.642], [6.33, 4.144, 23.645], [7.272, 2.512, 16.386], [4.578, 6.993, 21.631], [4.5, 6.243, 17.44], [8.235, 6.175, 17.623], [4.942, 8.738, 18.708], [6.328, 6.083, 19.881], [4.58, 4.466, 21.831], [4.58, 8.244, 23.218], [0.465, 4.804, 15.488], [8.205, 1.966, 14.565], [8.08, 2.996, 23.219], [9.476, 9.746, 18.31], [10.057, 6.438, 16.553], [4.58, 9.717, 21.832], [2.905, 5.578, 20.004], [5.147, 4.41, 14.037], [4.441, 6.842, 19.3], [9.832, 0.332, 22.119], [1.084, 9.718, 21.832], [2.83, 5.581, 22.118], [8.079, 4.468, 21.829], [7.779, 8.826, 18.963], [1.054, 5.432, 17.769], [8.114, 0.794, 17.735], [9.772, 5.746, 20.06], [10.312, 2.887, 18.869], [9.83, 1.7, 23.591], [1.079, 6.993, 21.634], [6.382, 3.044, 18.157], [2.773, 5.996, 15.655], [4.466, 0.66, 17.834], [1.083, 1.699, 16.019], [3.76, 1.373, 15.511], [7.968, 10.209, 14.694], [4.505, 2.349, 19.334], [8.952, 4.092, 14.248], [6.493, 6.658, 16.147], [10.191, 7.778, 18.515], [8.152, 2.386, 19.477], [3.686, 3.836, 15.225], [10.361, 10.313, 13.961], [6.319, 0.726, 19.869], [2.058, 6.15, 13.408], [10.466, 7.713, 13.496], [3.81, 8.866, 11.436], [2.83, 9.595, 16.414], [6.774, 8.894, 16.332], [2.294, 2.651, 18.345]]}, "notes_on_the_results": {"known_limit": "Where our DFT code holds a lanthanide's 4f shell in the core, it uses pslibrary's PAW files with an added f projector. That projector was set by agreement with VASP, so a repeat in VASP isn't wholly independent. "}, "run_times": ["melt and quench of 2 cells with the learned potential PET-MAD, 64 runs (163 atoms): 2,033 to 6,012 s each on 4 vCPUs (AMD EPYC, Intel Xeon).", "r²SCAN relaxation in our DFT code, 127 runs (163 atoms): 137 to 803 s each on 16 vCPUs (AMD EPYC, Intel Xeon).", "HSE06 single point in our DFT code, 4 runs (163 atoms): 498 to 912 s each on 16 vCPUs (AMD EPYC, Intel Xeon)."]}